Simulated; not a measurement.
{"step": "AlH(CH3)2* → AlH(CH3)* + CH3*", "covered_by": "CH2CHCH2*, 3 in the cell, or 2.9 a nm²", "face": "IrAl(110)", "about": "Part of a network of reactions for the thermal atomic layer deposition of IrAl on itself. The slab was cut from the crystal at rev-vdW-DF2's lattice (a = 3.006 Å), and is 6.5 Å thick, with its lowest 50% of atoms held and Al and Ir outermost. In rev-vdW-DF2 it had the lowest surface energy, by only 1 to 3%, of 8 endings of 5 low-index faces that aren't polar, each in its smallest cell, at chemical potentials midway between those of the film's equilibria with its two neighbouring solids. In rev-vdW-DF2's tests of this slab with Cl, CO and an adatom, a finer k-mesh than the energies' moved an energy of adsorption by up to 0.04 eV (2.2%), a wider cell (where the site was the same) by 0.02 eV (1.0%), and more held layers by 0.08 eV (4.1%), where the percentages are of those energies' mean size.", "method": "Plane-wave PAW DFT in our DFT code. rev-vdW-DF2 made the structures and vibrations, from starts that learned potentials proposed, and r²SCAN+rVV10, optB88-vdW and RPBE are single points on those structures. optB88-vdW is close kin to rev-vdW-DF2, so their agreement shows little. RPBE has no dispersion, so it binds large fragments too weakly, to the slab and to each other. A star marks what is adsorbed. Energies are electronic, with no zero-point energy unless they say so. PET-MAD ran with D3 dispersion. The slab is Al32Ir32, with its lowest 32 atoms held, in a cell of 1.02 nm² by 25 Å, with a dipole correction. Its k-mesh is 2×2 shifted for structures and 3×3 for energies, which are extrapolated from a Gaussian smearing of 0.2 eV. Each energy had a search for lower electronic states. rev-vdW-DF2's also tested for a magnet, and the other methods have spin only where it found one. In a bond or a structure the slab's atoms are marked (s) and the layer's (l), and z is from the slab's highest atom under the layer alone. Atoms count as bonded within 1.22 times the sum of their covalent radii plus 0.1 Å, and hollows of different stacking aren't told apart. Wavenumbers are with the slab held still, so by the reduced mass the stretch of a bond to one of its atoms is too low, by up to about half where that atom is much the lighter. The layer is held still too, so the stretch of a heavy atom's bond to one of its light atoms can be several times too low. The layer's copies are spectators, and whatever the equation names is added to them. Every structure has that same count, which stay whole on the slab but are arranged anew, and its energy is taken against the layer alone, as its own search arranged it, which needn't be the lowest way. What is added can squeeze the spectators into the rest of a small cell, which can cost more than on a wide face at this coverage. Only a metal atom that is added, bare or in a complex, may bond to spectators, and not if one of its ligands is their like. Any other bond to one counts as another species, and so as another step. Whether such a layer would form, or last at a process's temperature, isn't tested here. Each reactant and product is at its lowest found, in a cell of its own with the whole layer. But AlH(CH3)2* was sought by landing the free molecule, so a lower form may lie behind a barrier. A path may pass through such a form, and the values still count from the given one.", "the_layer_alone_in_rev-vdW-DF2": {"copies_by_their_bonds": {"C to 1 Ir (×3)": 3}}, "search": "The learned potential PET-MAD began 18 scans and 40 guesses with the bonds half made, tried tops in 64 further arrangements of the spectators, and refined the lowest. A further search put DFT's top on the clean face among the spectators. Another search began from a low pose of AlH(CH3)2* that DFT had relaxed, and DFT also tried pulling that apart. DFT tried only the lowest few paths, and a lower one may exist. Moves between sites, of the spectators too, are taken to be faster than the step.", "known_errors": ["Against 15 barriers of small molecules on Ru, Rh, Ir and NiAl, derived from measurements (three are those of functionals that match molecular beams, one of them RPBE), the mean absolute error was 0.41 eV (46% of the mean size) in rev-vdW-DF2, 0.50 (55%) in r²SCAN+rVV10, 0.35 (39%) in optB88-vdW and 0.16 (18%) in RPBE. On average rev-vdW-DF2 put the 7 from the gas 0.56 eV (77%) too low, the 5 splittings on the surface 0.29 eV (31%) too low and the 3 recombinations 0.28 eV (22%) too high. In rev-vdW-DF2, 29 differences between them of over 0.2 eV (0.87 on average) were 58% off, and 86% had the right sign. So rev-vdW-DF2 missed our pass mark (0.2 eV and 25%, with differences under 50% off and 85% right in sign). RPBE met it. Trends between faces are barely tested. No measured case had a halogen, a precursor or a large ligand, or was on Mo or a silicide.", "In all 26 whole reactions that were checked against tabulated enthalpies (of metal halides, carbonyls and RuO₄), all four methods put the way from the gaseous precursor to the film too far uphill, by a mean 1.6 to 1.9 eV a molecule (47% to 57% of the mean size). Their spread doesn't show this error, and how it's shared among the steps is unknown.", "That check is of clean faces. Among spectators only two values were checked, water's binding among O on Ru and CO's barrier to burning among O on Rh (with 0.44 of a layer, against the measured 0.5), and the mean absolute error was 0.18 eV (20% of the mean size) in rev-vdW-DF2, 0.33 (37%) in r²SCAN+rVV10, 0.18 (21%) in optB88-vdW and 0.27 (30%) in RPBE. These are too few for a pass.", "A lower arrangement may exist. A fragment that is no step's reactant has seldom had such a start.", "Of 161 random states and tops on covered faces, a search twice as long from another seed found one lower by over 0.1 eV for 29 (18%), by 1.12 eV at most, and only a higher one for 25. It found one for 1 of the 2 that had none.", "In 14 random cases with no spin in the narrower cells, VASP's r²SCAN+rVV10 gave the saddles' heights over their two ends within 0.008 eV of this program's on average (1.0% of their mean size), and 0.04 eV at worst."], "outcome": "The top is a saddle that was converged on DFT's forces, with a negative curvature along its mode. DFT relaxations from its two sides gave the structures before and after it. Those could stop at 0.05 eV/Å, so either may be a shelf and no true minimum.", "top_above_the_reactants_eV": {"covered": {"rev-vdW-DF2": 1.18, "r²SCAN+rVV10": 1.35, "optB88-vdW": 1.16, "RPBE": 1.3, "range": "0.19 eV, 15% of their mean size (0.19 eV without RPBE)"}, "clean": {"rev-vdW-DF2": 0.36, "r²SCAN+rVV10": 0.28, "optB88-vdW": 0.42, "RPBE": 0.5}}, "top_above_the_free_molecule_eV": {"covered": {"rev-vdW-DF2": -1.67, "r²SCAN+rVV10": -1.95, "optB88-vdW": -1.65, "RPBE": -0.39, "range": "1.56 eV, 110% of their mean size (0.30 eV without RPBE)", "signs": "agree"}, "clean": {"rev-vdW-DF2": -2.49, "r²SCAN+rVV10": -2.95, "optB88-vdW": -2.36, "RPBE": -1.63}}, "top_above_the_products_eV": {"covered": {"rev-vdW-DF2": 1.33, "r²SCAN+rVV10": 1.57, "optB88-vdW": 1.22, "RPBE": 1.62, "range": "0.40 eV, 28% of their mean size (0.35 eV without RPBE)"}, "clean": {"rev-vdW-DF2": 0.71, "r²SCAN+rVV10": 0.71, "optB88-vdW": 0.68, "RPBE": 0.83}}, "reaction_energy_eV": {"covered": {"rev-vdW-DF2": -0.15, "r²SCAN+rVV10": -0.22, "optB88-vdW": -0.06, "RPBE": -0.31, "range": "0.25 eV, 135% of their mean size (0.16 eV without RPBE)", "signs": "agree"}, "clean": {"rev-vdW-DF2": -0.35, "r²SCAN+rVV10": -0.43, "optB88-vdW": -0.26, "RPBE": -0.32}}, "rise_of_the_top_from_the_clean_face_eV": {"rev-vdW-DF2": 0.82, "r²SCAN+rVV10": 0.99, "optB88-vdW": 0.71, "RPBE": 1.24, "range": "0.53 eV, 56% of their mean size (0.28 eV without RPBE)", "signs": "agree"}, "entrance": "PET-MAD pressed the molecule through the layer onto the slab and lifted it off in several ways, and DFT relaxed only the highest point of the lowest one or two, with the height of its centre held and springs that keep its bonds from stretching far, which can raise it. A point whose layer then moved by over 0.8 Å is passed over, so the easiest way in may be lower. It lay 3.4 Å from the slab, and at -0.40 eV against the free molecule in rev-vdW-DF2. So no clear barrier over the gas was seen, but the potential may hide one further in. The layer moved by up to 0.4 Å in that relaxation, so a point further in may lie higher.", "rates": {"about": "By transition-state theory, at kT/h over the highest in free energy of the top and the two sides, with no tunnelling, diffusion or count of equivalent paths. Where two fragments meet, a constant is per site, and is to be multiplied by both coverages. The adsorbate's atoms vibrate harmonically on a rigid slab, with imaginary modes and those under 50 cm⁻¹ raised to that, which understates the entropy of what is loosely bound. They leave out the layer's own vibrations and the entropy of its arrangements.", "°C": [200, 300, 400], "forward": {"rev-vdW-DF2_zero_point_change_to_the_top_eV": -0.01, "rev-vdW-DF2_prefactor_over_the_top_at_300_°C_per_s": "5.3e+12", "log10_rate_constant_per_s": {"rev-vdW-DF2": [0.2, 2.4, 3.9], "r²SCAN+rVV10": [-1.6, 0.9, 2.7], "optB88-vdW": [0.4, 2.6, 4.1], "RPBE": [-1.1, 1.3, 3.0], "range": [2.0, 1.7, 1.4], "range_without_RPBE": [2.0, 1.7, 1.4]}}, "backward": {"rev-vdW-DF2_zero_point_change_to_the_top_eV": -0.01, "rev-vdW-DF2_prefactor_over_the_top_at_300_°C_per_s": "5.5e+11", "log10_rate_constant_per_s": {"rev-vdW-DF2": [-2.4, 0.1, 1.8], "r²SCAN+rVV10": [-4.9, -2.0, 0.0], "optB88-vdW": [-1.2, 1.1, 2.6], "RPBE": [-5.4, -2.4, -0.3], "range": [4.2, 3.5, 2.9], "range_without_RPBE": [3.7, 3.1, 2.6]}}, "from_the_gas": {"about": "Of an ideal gas that is trapped at every collision, and then either leaves or takes this step, on 15 sites a nm². It assumes a free way to where the path begins, which may be a ready hole in the layer, so the real chance may be orders of magnitude lower.", "collisions_per_site_and_s_at_10_Pa": [11000.0, 9600.0, 8900.0], "log10_chance_per_collision_if_the_way_in_is_free": {"rev-vdW-DF2": [0.0, 0.0, 0.0], "r²SCAN+rVV10": [0.0, 0.0, 0.0], "optB88-vdW": [0.0, 0.0, 0.0], "RPBE": [-2.3, -2.8, -3.1], "range": [2.3, 2.8, 3.1], "range_without_RPBE": [0.0, 0.0, 0.0]}}}, "in_rev-vdW-DF2": {"apart": {"AlH(CH3)2*": "Al to 2 Al and 2 Ir; H to 1 Ir", "AlH(CH3)*": "Al to 2 Al and 2 Ir; H to 1 Ir", "CH3*": "C to 1 Ir"}, "along_the_path": {"before": {"eV_against_the_top_on_the_structures_mesh": -0.16, "parting_Al1–C6_Å": 2.48, "bonded": "Al to 1 Al and 1 Ir; C to 1 Ir; H to 1 Al"}, "top": {"eV_against_the_top_on_the_structures_mesh": 0.0, "parting_Al1–C6_Å": 3.11, "bonded": "Al to 1 Ir; C to 1 Ir"}, "after": {"eV_against_the_top_on_the_structures_mesh": -0.24, "parting_Al1–C6_Å": 3.98, "bonded": "Al to 2 Al and 2 Ir; C to 1 Ir; H to 1 Al"}}, "at_the_top": {"bonds_to_the_slab_Å": {"Al1–Ir(s)": [2.42], "C6–Ir(s)": [2.17]}, "own_bonds_Å": {"Al1–C2": 1.98, "Al1–H10": 1.62}, "bader_charge_e": 0.35, "bader_charges_e": {"Al1": 2.1, "C2": -0.7, "C6": -0.18}, "work_function_eV": {"the_layer_alone": 3.97, "with_it": 4.19}, "wavenumbers_cm-1": "107i 54 87 124 152 160 182 275 299 325 448 586 599 619 723 748 767 1167 1184 1393 1404 1430 1435 1735 2891 2924 2948 2981 2987 3017", "to_the_nearest_spectators_Å": ["H10–H(l) 1.91", "H7–H(l) 1.93", "H4–H(l) 1.95"], "structure_Å": "Al1 0.00 0.00 2.27; C2 -1.12 0.62 3.79; H3 -1.94 -0.08 4.00; H4 -1.56 1.62 3.69; H5 -0.48 0.62 4.69; C6 1.36 2.80 2.09; H7 1.75 3.73 2.52; H8 0.30 2.73 2.42; H9 1.89 1.97 2.59; H10 1.19 -0.89 2.93; Ir(s) -0.11 0.28 -0.13; Ir(s) 1.64 2.69 -0.06; H(l) 2.65 -2.05 2.50; H(l) 3.66 3.99 2.46; H(l) -2.90 2.35 2.49"}}, "doubts": ["Some of these results are doubtful; see the notes after them."], "notes_on_the_results": {"doubts": ["AlH(CH3)2* on the clean face is 0.72 eV higher in rev-vdW-DF2 in the lowest pose found with no bond past the usual limit.", "On PET-MAD 61 of 112 starts of AlH(CH3)2* on the clean face broke up, so it may split as it lands. Its state is only the lowest that stayed whole.", "AlH(CH3)* on the clean face is 0.80 eV higher in rev-vdW-DF2 in the lowest pose found with no bond past the usual limit."]}, "run_times": ["a search for a fragment's layers with the learned potential PET-MAD (144 atoms): 3,051 s on 16 vCPUs (AMD EPYC).", "anneals by molecular dynamics, and relaxations with a learned potential, and not DFT (88 atoms): 95 s on one shared H100.", "relaxations with a learned potential, and not DFT (88 atoms): 2 s on one shared H100.", "rev-vdW-DF2 relaxation of a slab in our DFT code, 5 runs (88 atoms): 91 to 294 s each on 16 vCPUs (AMD EPYC, Intel Xeon).", "rev-vdW-DF2 single point on a slab in our DFT code, with a search for lower electronic states, 3 runs (88 to 98 atoms): 20 to 283 s each on 16 vCPUs (AMD EPYC, Intel Xeon).", "a search for a fragment's poses with the learned potential PET-MAD (74 atoms): 542 s on 16 vCPUs (AMD EPYC).", "a search for a step's saddles with the learned potential PET-MAD, 4 runs (74 to 98 atoms): 915 to 2,356 s each on 16 vCPUs (AMD EPYC, Intel Xeon).", "a search for a fragment's poses among spectators with the learned potential PET-MAD (98 atoms): 1,027 s on 16 vCPUs (Intel Xeon).", "rev-vdW-DF2 search for a saddle and its ends in our DFT code, with the learned potential PET-MAD choosing the steps, 4 runs (98 atoms): 302 to 1,571 s each on 16 vCPUs (AMD EPYC, Intel Xeon).", "r²SCAN+rVV10 single point on a slab in our DFT code, with a search for lower electronic states, 2 runs (88 to 98 atoms): 162 to 187 s each on 16 vCPUs (AMD EPYC, Intel Xeon).", "optB88-vdW single point on a slab in our DFT code, with a search for lower electronic states, 2 runs (88 to 98 atoms): 35 to 61 s each on 16 vCPUs (AMD EPYC).", "RPBE single point on a slab in our DFT code, with a search for lower electronic states, 2 runs (88 to 98 atoms): 39 to 44 s each on 16 vCPUs (AMD EPYC).", "rev-vdW-DF2 force constants of an adsorbate by finite differences in our DFT code, 2 runs (98 atoms): 548 to 1,176 s each on 16 vCPUs (Intel Xeon)."]}